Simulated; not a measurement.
{"formula": "Ti4Ta2NbMo2", "space_group": "P-1", "property": "orbital make-up of the electronic states", "method": {"name": "r²SCAN, with Löwdin's projections of the states", "program": "our DFT code", "known_error": "In our tests on 61 crystals, our DFT code and VASP agreed within 0.05 eV on a centre and 1 point on a share nine times in ten, but another choice of orbitals often changes a share by 10 to 60% of itself, and typically moves a centre by 0.1 eV, or by 0.3 for an early metal's d and 0.7 for a metal's p."}, "notes": ["Our DFT code projects the states on free atoms' orbitals, made orthogonal by Löwdin's method, and our own script averages over energy, so counts and shares are approximate.", "A shell's centre is the mean energy of the middle 80% of its filled states, over all its element's atoms, and its marks are the means around their 10% and 90% points. Its count includes its share of the bonds, so a formally empty shell has one too.", "Energies are from the Fermi level, and states are counted down to −17 eV. A shell may have gaps between its marks, so its centre is a mean and needn't be a level. Weight in a distant band can pull a mark far out, and the centre too.", "Densities of states are of both spins, and are converged to about 5%, except beside narrow peaks and in dips. Those at the Fermi level are averaged over about 0.1 eV, so beside a steep edge they take in its tail.", "The rest of the states lies in shells that aren't named, such as most elements' outer s, or in no orbital, as between the atoms. Most metals' empty p shells aren't projected on, so their neighbours' counts and shares take in part of that weight.", "These states are calculated without spin–orbit coupling, which would split Ta 5d."], "structure": {"cell": {"a": 5.341, "b": 5.364, "c": 5.357, "alpha": 94.04, "beta": 93.93, "gamma": 94.09}, "sites": [["Ti", "2i", 0.2447, 0.9083, 0.5579], ["Ti", "2i", 0.4427, 0.7559, 0.091], ["Ta", "2i", 0.096, 0.4405, 0.7596], ["Nb", "1a", 0, 0, 0], ["Mo", "2i", 0.3318, 0.3366, 0.3349]], "relaxed_in": "r²SCAN", "starting_structure": "a calculated one from the Alexandria database"}, "values": {"filled_shells": {"Ti 3d": {"electrons_per_atom": 2.8, "centre_eV": -1.33, "lower_mark_eV": -3.1, "upper_mark_eV": -0.2}, "Ta 5d": {"electrons_per_atom": 4.0, "centre_eV": -1.88, "lower_mark_eV": -3.4, "upper_mark_eV": -0.4}, "Nb 4d": {"electrons_per_atom": 4.4, "centre_eV": -1.63, "lower_mark_eV": -3.4, "upper_mark_eV": -0.3}, "Mo 4d": {"electrons_per_atom": 5.5, "centre_eV": -1.83, "lower_mark_eV": -3.4, "upper_mark_eV": -0.6}}, "states_at_the_fermi_level_per_eV_per_atom": 1.15, "mean_states_per_eV_per_atom_in_ranges_from_the_fermi_level": {"−1.5 to 0 eV": 1.43, "−0.3 to 0 eV": 1.28, "0 to 0.3 eV": 1.09, "0 to 1.5 eV": 0.78}, "shares_at_the_fermi_level_percent": {"Ti 3d": 47, "Ta 5d": 15, "Mo 4d": 11, "Nb 4d": 10, "the rest": 17}, "states_at_the_fermi_level_per_eV_per_atom_of_its_element": {"Ti 3d": 1.22, "Ta 5d": 0.79, "Nb 4d": 1.02, "Mo 4d": 0.57}}, "ground_state": {"method": "r²SCAN", "program": "our DFT code", "energy_above_hull_meV_per_atom": 44, "magnetic_order": "none"}, "notes_on_the_results": {"notes": ["Within 1.5 eV of the Fermi level the density of states, per eV and atom and averaged over about 0.1 eV, is highest (1.78) at −1.45 eV. It stays above half of that from −1.78 to +0.68 eV, which reaches beyond those 1.5 eV. Within 1.5 eV of the Fermi level it is lowest (0.46) at +1.10 eV."]}, "run_times": {"this_property": ["Our DFT code, r²SCAN single point with density of states (9 atoms, 7×7×7 k-mesh, 2,028-point k-mesh for the density of states): 67 s on 16 vCPUs (AMD EPYC)."]}}